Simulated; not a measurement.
{"formula": "SrMnGe2S6", "space_group": "C2/c", "property": "electric field gradients and quadrupole couplings", "method": {"name": "r²SCAN+rVV10", "program": "dft", "known_error": "In our tests on 74 crystals, none a known magnet or with a U, 83 quadrupole couplings lay typically 10% from the measured ones, but small ones can be far off, and in four salts with nearly degenerate d orbitals Fe's Mössbauer splittings were mostly 1.6 to 3 times too large."}, "notes": ["The gradients are for atoms at rest. Vzz is the tensor's principal value of largest size. A coupling is the size of eQVzz/h, for the isotope's tabulated quadrupole moment Q (Stone, IAEA, INDC(NDS)-0833, 2021). A site's number counts its element's sites in the structure's order.", "The gradients are those of the magnetic state, whose order, uneven filling of the orbitals or slight distortion can give a site a gradient or an asymmetry that the structure's symmetry forbids. Where it makes a site's atoms differ, the largest is given. An NQR line leaves out the hyperfine field of that order, which would split it.", "The remaining notes are on the crystal's structure and ground state.", "Without a U, the gap in r²SCAN+rVV10 of a compound with moments on an open d shell can be several times too narrow.", "r²SCAN+rVV10 can choose the wrong magnetic order, or give one to a crystal that really has none."], "caution": "Some of these results are doubtful; see the notes after them.", "structure": {"cell": {"a": 12.637, "b": 12.204, "c": 6.786, "beta": 109.22}, "sites": [["Sr", "4e", 0, 0.1241, 0.25], ["Mn", "4e", 0, 0.7651, 0.25], ["Ge", "8f", 0.198, 0.4262, 0.2104], ["S", "8f", 0.1171, 0.0793, 0.6883], ["S", "8f", 0.1334, 0.2661, 0.081], ["S", "8f", 0.1324, 0.4345, 0.4862]], "relaxed_in": "r²SCAN+rVV10", "starting_structure": "a calculated one from the Alexandria database"}, "values": {"sites": {"Sr": {"Vzz_1e21_V_per_m2": 2.47, "asymmetry": 0.52, "isotope": "87Sr", "quadrupole_coupling_size_MHz": 18.2, "highest_NQR_line_MHz": 2.97}, "Mn": {"Vzz_1e21_V_per_m2": -8.19, "asymmetry": 0.02, "Vzz_axis": "towards a neighbouring S", "isotope": "55Mn", "quadrupole_coupling_size_MHz": 65.4, "highest_NQR_line_MHz": 19.6}, "Ge": {"Vzz_1e21_V_per_m2": 3.49, "asymmetry": 0.8, "isotope": "73Ge", "quadrupole_coupling_size_MHz": 16.5, "highest_NQR_line_MHz": 2.61}, "S1": {"Vzz_1e21_V_per_m2": 15.0, "asymmetry": 0.22, "isotope": "33S", "quadrupole_coupling_size_MHz": 25.3, "highest_NQR_line_MHz": 12.7}, "S2": {"Vzz_1e21_V_per_m2": 15.1, "asymmetry": 0.35, "isotope": "33S", "quadrupole_coupling_size_MHz": 25.4, "highest_NQR_line_MHz": 12.9}, "S3": {"Vzz_1e21_V_per_m2": -18.3, "asymmetry": 0.73, "isotope": "33S", "quadrupole_coupling_size_MHz": 30.6, "highest_NQR_line_MHz": 16.6}}}, "ground_state": {"method": "r²SCAN+rVV10", "program": "dft", "energy_above_hull_meV_per_atom": 109, "magnetic_order": "antiferromagnetic"}, "notes_on_the_results": {"notes": ["By Löwdin's projections, Mn's d orbitals hold 5.33 electrons, and dxy + dx²−y² − (dxz + dyz)/2 − dz² is −0.07, with z along the axis of Vzz. These counts move charge from anions to cations, so they compare only between sites with like neighbours, and to about 0.03 electron. A positive imbalance makes Vzz more positive, but uneven p orbitals, which aren't counted, often outweigh it.", "Where the asymmetry is near 1, Vzz's sign and axis say little."]}, "run_times": {"this_property": ["r²SCAN+rVV10 single point with electric field gradients (20 atoms, 75 k-points, spin-polarised): 65 s on 16 vCPUs (AMD EPYC).", "r²SCAN+rVV10 single point (20 atoms, 75 k-points, spin-polarised): 71 s on 16 vCPUs (AMD EPYC).", "Together these used 36 vCPU-minutes."]}}